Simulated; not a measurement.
{"material": "amorphous ScYO₃ on monolayer WSe₂", "family": "amorphous insulators on monolayer channels", "design": {"channel": "WSe2", "host": "Sc", "guest": "Y", "share": 0.5, "nitrogen": 0}, "what": "one periodic stack of amorphous ScYO₃ and monolayer WSe₂, with two interfaces", "formula": "Sc24W12Y24H8O76Se24", "method": "A stack is periodic, with one perfect trigonal prismatic sheet of 12 formula units between the two faces of a film of the insulator. The film was melted and quenched alone by the learned potential PET-MAD, with every mass set to 25 u, and four hydrogens on each face, which extra anions balance (two H₂O in an oxide). Restraints kept it within 21 Å, the anions apart, and each hydrogen on an anion near its face. That potential, with D3's dispersion, laid the sheet on the film and set the stack's height. Then r²SCAN+rVV10 relaxed its atoms for up to about eight steps at Γ, and r²SCAN at one other k-point lined up the sheet and the film's middle by the potentials at their atoms. The insulator's edges are medians over 6 cells of the glass alone, which PET-MAD quenched and r²SCAN relaxed. They are from PBE0 with 1/ε∞ of exact exchange, in one snapshot of PET-MAD's zero-point and 300 K vibrations. The sheet is cut from the 2H crystal, as r²SCAN+rVV10 relaxes that. Its edges are the free sheet's in HSE06, each moved as spin–orbit coupling moves r²SCAN's. The code is our DFT code, but for the crystal, the spin–orbit shifts and the glass's ε∞, which are VASP's.", "check_against_measurements": {"summary": "This method failed its check, against 20 barriers for holes by photoemission on MoS₂ and WS₂ of one or more layers. A change of insulator was 1.31 eV off (root mean square), where 0.5 was allowed and predicting no change gives 1.28. The values were 1.0 eV off, and the worst, one each of TiO₂ and ZnO, 2.5 eV. Three changes of channel on silica were 0.95 eV off, against 0.57. Six conduction edges by internal photoemission were from 0.4 eV too low to 1.4 eV too high. These figures are from before hydrogen was tethered to the anions in the melt. The channel's gap, which the barrier for electrons subtracts, is unchecked, as are the density, the permittivity and the bonds.", "properties": {}}, "caveats": ["The barriers rest on the dipoles of the film's faces, which the potential and the assumed amount of hydrogen set, and the standard errors leave that out. The potential feels no long-range field, and nothing keeps a film unpolarised. So a stack's barriers are for the film's middle, between faces whose own can differ by 2 eV. An insulator that is grown on a sheet may meet it quite differently, and its screening of the sheet's gap isn't included.", "A stack has a gap if r²SCAN gives it over 0.3 eV at its one k-point. The others are averaged in, and the mean is unsound if they are the majority.", "By our own rule, a cell is partly crystallised if its cations' strongest Bragg peak is over half a perfect crystal's. Glassy ones have 0.15 to 0.4 of it, and some lie between.", "The hybrid's gaps of these glasses can miss those of real films by about 2 eV either way. Silica's is 9.9 eV against a measured 8.9 (Afanas'ev and Stesmans, 2000).", "The quick quench leaves defects in some films, such as molecules of water, or silicon with under four anions."], "this_stack": {"electron_barrier_ev": 2.123, "hole_barrier_ev": 1.993, "r2scan_gap_at_one_k_point_ev": 2.116}, "mean_of_all_stacks": {"electron_barrier_ev": 2.62, "hole_barrier_ev": 1.496, "percent_with_a_gap": 100.0}, "partly_crystallised": false, "strongest_bragg_peak_of_the_cations": 0.447, "closest_pair_across_without_hydrogen": {"atoms": "Se–O", "angstrom": 2.74}, "hydrogens_on_no_anion": 0, "oxygens_with_two_or_more_hydrogens": 0, "quench_ps": 14.7, "structure_from_learned_potential": {"lattice_angstrom": [[11.424, 0.0, 0.0], [-5.712, 9.894, 0.0], [0.0, 0.0, 23.814]], "sites_fractional": [["W", 0.1383, 0.6474, 0.0631], ["Se", 0.8098, 0.3182, 0.9934], ["Se", 0.8041, 0.3154, 0.1336], ["W", 0.3063, 0.9824, 0.0624], ["Se", 0.9723, 0.648, 0.9931], ["Se", 0.9731, 0.6494, 0.1334], ["W", 0.1403, 0.1498, 0.0642], ["Se", 0.8063, 0.8164, 0.9929], ["Se", 0.8058, 0.8149, 0.1338], ["W", 0.3065, 0.4833, 0.0637], ["Se", 0.9733, 0.1514, 0.9961], ["Se", 0.9729, 0.1486, 0.1342], ["W", 0.4734, 0.8147, 0.0625], ["Se", 0.1391, 0.481, 0.9938], ["Se", 0.1412, 0.4842, 0.1343], ["W", 0.4742, 0.3176, 0.063], ["Se", 0.1383, 0.9824, 0.9938], ["Se", 0.1386, 0.9799, 0.1318], ["W", 0.6401, 0.6491, 0.0635], ["Se", 0.3055, 0.3159, 0.9938], ["Se", 0.3076, 0.3166, 0.1332], ["W", 0.8064, 0.9816, 0.0637], ["Se", 0.4735, 0.6482, 0.9933], ["Se", 0.4737, 0.65, 0.1333], ["W", 0.6424, 0.1504, 0.0616], ["Se", 0.3059, 0.8147, 0.9931], ["Se", 0.3057, 0.8155, 0.1313], ["W", 0.8062, 0.483, 0.0636], ["Se", 0.4735, 0.1499, 0.9926], ["Se", 0.4755, 0.1493, 0.1306], ["W", 0.9707, 0.8136, 0.063], ["Se", 0.6409, 0.4835, 0.9933], ["Se", 0.6392, 0.4827, 0.1337], ["W", 0.9737, 0.3181, 0.0649], ["Se", 0.6417, 0.9816, 0.9929], ["Se", 0.639, 0.9835, 0.1313], ["Y", 0.924, 0.0534, 0.3993], ["Y", 0.5354, 0.9062, 0.6022], ["Sc", 0.0248, 0.3858, 0.5964], ["Y", 0.8587, 0.0162, 0.5565], ["O", 0.9689, 0.285, 0.6714], ["O", 0.371, 0.2247, 0.4476], ["O", 0.5043, 0.6372, 0.7903], ["O", 0.8944, 0.9374, 0.4767], ["Sc", 0.5016, 0.6275, 0.538], ["Sc", 0.8535, 0.625, 0.7122], ["Sc", 0.9959, 0.9825, 0.811], ["Y", 0.7656, 0.7943, 0.2812], ["O", 0.9087, 0.7633, 0.7884], ["Sc", 0.333, 0.5604, 0.6467], ["O", 0.9291, 0.3664, 0.2785], ["O", 0.5708, 0.1257, 0.4486], ["O", 0.7341, 0.3974, 0.4863], ["Y", 0.2339, 0.7202, 0.5185], ["Y", 0.2468, 0.2709, 0.5259], ["O", 0.7357, 0.159, 0.7425], ["O", 0.9998, 0.6036, 0.3544], ["O", 0.6586, 0.519, 0.7569], ["O", 0.171, 0.8258, 0.5761], ["Y", 0.7409, 0.7245, 0.4484], ["O", 0.118, 0.2489, 0.4453], ["O", 0.5916, 0.2657, 0.6818], ["Y", 0.5453, 0.4644, 0.3226], ["O", 0.163, 0.9727, 0.8262], ["O", 0.7657, 0.7831, 0.6947], ["O", 0.5061, 0.9292, 0.8197], ["Y", 0.854, 0.5596, 0.551], ["O", 0.814, 0.1516, 0.8819], ["O", 0.3067, 0.9319, 0.7488], ["O", 0.908, 0.7896, 0.5711], ["O", 0.4192, 0.8114, 0.3931], ["Y", 0.1537, 0.1004, 0.2673], ["O", 0.5886, 0.5237, 0.4091], ["Y", 0.0169, 0.8111, 0.3482], ["O", 0.2446, 0.6128, 0.3061], ["O", 0.7794, 0.9331, 0.791], ["O", 0.3894, 0.4694, 0.4865], ["O", 0.4505, 0.296, 0.5594], ["O", 0.4743, 0.9727, 0.2424], ["O", 0.6602, 0.5787, 0.5266], ["Sc", 0.4595, 0.1458, 0.2667], ["O", 0.9933, 0.8989, 0.2719], ["Y", 0.6779, 0.3243, 0.7683], ["O", 0.5313, 0.0896, 0.3374], ["O", 0.8833, 0.4719, 0.7334], ["Sc", 0.0635, 0.4664, 0.7196], ["O", 0.3132, 0.125, 0.219], ["Y", 0.419, 0.6022, 0.4017], ["Sc", 0.734, 0.2212, 0.6518], ["O", 0.2487, 0.4456, 0.7228], ["O", 0.7372, 0.049, 0.6329], ["O", 0.7152, 0.0443, 0.5084], ["Y", 0.0617, 0.8899, 0.4873], ["O", 0.7286, 0.3871, 0.3653], ["Sc", 0.1135, 0.8015, 0.7843], ["O", 0.1948, 0.5411, 0.4174], ["O", 0.0711, 0.1938, 0.3299], ["O", 0.5116, 0.5617, 0.6225], ["O", 0.2018, 0.8274, 0.4459], ["O", 0.4431, 0.2206, 0.7818], ["O", 0.9923, 0.0559, 0.885], ["O", 0.208, 0.3697, 0.5992], ["Sc", 0.8007, 0.4535, 0.2894], ["Y", 0.384, 0.0306, 0.833], ["Sc", 0.0539, 0.3786, 0.4695], ["O", 0.0456, 0.1153, 0.7487], ["O", 0.1652, 0.6559, 0.7516], ["Y", 0.4336, 0.4238, 0.7643], ["O", 0.4083, 0.9809, 0.6446], ["Sc", 0.5641, 0.9338, 0.4587], ["Y", 0.3734, 0.0624, 0.5674], ["O", 0.1369, 0.5578, 0.6447], ["Sc", 0.3912, 0.1153, 0.7028], ["O", 0.5587, 0.6875, 0.321], ["O", 0.6226, 0.2012, 0.8489], ["O", 0.3413, 0.1793, 0.3288], ["Y", 0.232, 0.7827, 0.6678], ["O", 0.7278, 0.9616, 0.2608], ["O", 0.1705, 0.0568, 0.5431], ["Sc", 0.8771, 0.4982, 0.4196], ["O", 0.907, 0.6744, 0.4568], ["Sc", 0.544, 0.397, 0.479], ["O", 0.2391, 0.0756, 0.6519], ["Sc", 0.5432, 0.3965, 0.6309], ["O", 0.7521, 0.5484, 0.6356], ["Sc", 0.0639, 0.9179, 0.6229], ["Sc", 0.2453, 0.2338, 0.3888], ["O", 0.0404, 0.7825, 0.6889], ["Y", 0.3553, 0.0383, 0.3972], ["Sc", 0.6947, 0.1933, 0.385], ["Sc", 0.7274, 0.2239, 0.522], ["O", 0.4134, 0.7495, 0.6842], ["O", 0.6086, 0.3395, 0.2642], ["O", 0.1171, 0.0076, 0.4011], ["Y", 0.1027, 0.4015, 0.3387], ["O", 0.2315, 0.8775, 0.3336], ["O", 0.5981, 0.1486, 0.5811], ["O", 0.5616, 0.7468, 0.4655], ["O", 0.8373, 0.8416, 0.3683], ["O", 0.7105, 0.0208, 0.384], ["O", 0.3909, 0.3213, 0.686], ["O", 0.9823, 0.04, 0.6336], ["O", 0.9638, 0.246, 0.5338], ["Y", 0.164, 0.2288, 0.6746], ["O", 0.0371, 0.5209, 0.518], ["O", 0.7638, 0.6052, 0.292], ["O", 0.3253, 0.4165, 0.3495], ["O", 0.429, 0.9131, 0.5221], ["Sc", 0.7004, 0.057, 0.817], ["Y", 0.3826, 0.7394, 0.7779], ["Y", 0.5446, 0.901, 0.3164], ["O", 0.3656, 0.6726, 0.5717], ["O", 0.914, 0.3263, 0.4106], ["Sc", 0.2151, 0.7187, 0.3744], ["Y", 0.8483, 0.0376, 0.705], ["O", 0.6615, 0.8159, 0.5734], ["O", 0.8353, 0.3656, 0.5917], ["O", 0.2399, 0.7862, 0.848], ["Sc", 0.7231, 0.7097, 0.6167], ["Sc", 0.7071, 0.7317, 0.7742], ["H", 0.4158, 0.9179, 0.2125], ["H", 0.9061, 0.2993, 0.2497], ["H", 0.7131, 0.9927, 0.2252], ["H", 0.2356, 0.6381, 0.2686], ["H", 0.0743, 0.0794, 0.9049], ["H", 0.2117, 0.7565, 0.886], ["H", 0.8881, 0.1345, 0.8893], ["H", 0.6827, 0.2174, 0.8805]]}, "structure_after_r2scan": {"lattice_angstrom": [[11.424, 0.0, 0.0], [-5.712, 9.894, 0.0], [0.0, 0.0, 23.814]], "sites_fractional": [["W", 0.1327, 0.6301, 0.0625], ["Se", 0.8038, 0.3007, 0.9917], ["Se", 0.7991, 0.2973, 0.1327], ["W", 0.301, 0.9654, 0.0621], ["Se", 0.9669, 0.631, 0.9922], ["Se", 0.9666, 0.6308, 0.133], ["W", 0.1345, 0.1315, 0.0633], ["Se", 0.8014, 0.7986, 0.9919], ["Se", 0.8006, 0.7978, 0.1327], ["W", 0.3011, 0.4648, 0.0626], ["Se", 0.9683, 0.1347, 0.9943], ["Se", 0.9674, 0.1315, 0.1335], ["W", 0.4688, 0.7983, 0.0618], ["Se", 0.1339, 0.4643, 0.9925], ["Se", 0.1353, 0.4656, 0.1333], ["W", 0.4679, 0.2985, 0.0617], ["Se", 0.1338, 0.9649, 0.9925], ["Se", 0.1343, 0.9635, 0.1325], ["W", 0.6343, 0.6314, 0.0621], ["Se", 0.2998, 0.2976, 0.9922], ["Se", 0.3026, 0.2983, 0.1328], ["W", 0.8016, 0.9651, 0.0621], ["Se", 0.4675, 0.6309, 0.9919], ["Se", 0.4682, 0.6322, 0.1326], ["W", 0.6364, 0.1317, 0.0602], ["Se", 0.3004, 0.7972, 0.9925], ["Se", 0.3001, 0.7972, 0.1311], ["W", 0.8002, 0.4647, 0.0625], ["Se", 0.4671, 0.131, 0.9909], ["Se", 0.4711, 0.1323, 0.1301], ["W", 0.9671, 0.7976, 0.0623], ["Se", 0.6348, 0.4654, 0.9917], ["Se", 0.633, 0.4645, 0.1325], ["W", 0.9678, 0.2996, 0.0634], ["Se", 0.6358, 0.9638, 0.9906], ["Se", 0.6352, 0.9661, 0.131], ["Y", 0.9294, 0.0497, 0.3907], ["Y", 0.5472, 0.9368, 0.5922], ["Sc", 0.0409, 0.4025, 0.5945], ["Y", 0.8702, 0.0339, 0.5553], ["O", 0.976, 0.2989, 0.6696], ["O", 0.3667, 0.226, 0.4534], ["O", 0.5087, 0.6459, 0.7914], ["O", 0.8997, 0.9527, 0.4744], ["Sc", 0.4956, 0.6413, 0.5406], ["Sc", 0.8552, 0.6369, 0.7108], ["Sc", 0.9962, 0.9894, 0.8091], ["Y", 0.7595, 0.7764, 0.2839], ["O", 0.912, 0.7744, 0.7863], ["Sc", 0.3402, 0.5775, 0.6515], ["O", 0.8933, 0.3105, 0.3088], ["O", 0.5823, 0.138, 0.4431], ["O", 0.7179, 0.4148, 0.4912], ["Y", 0.2398, 0.7367, 0.5152], ["Y", 0.2357, 0.2846, 0.5299], ["O", 0.7407, 0.1705, 0.7426], ["O", 0.9795, 0.59, 0.3544], ["O", 0.6618, 0.5291, 0.7557], ["O", 0.1722, 0.8423, 0.5708], ["Y", 0.7382, 0.7374, 0.4547], ["O", 0.1022, 0.2655, 0.422], ["O", 0.5962, 0.2782, 0.6802], ["Y", 0.5435, 0.4245, 0.3309], ["O", 0.1666, 0.985, 0.8232], ["O", 0.7705, 0.7897, 0.6935], ["O", 0.5083, 0.9378, 0.8195], ["Y", 0.857, 0.5701, 0.5524], ["O", 0.8171, 0.1505, 0.8838], ["O", 0.3116, 0.9441, 0.7465], ["O", 0.9099, 0.8023, 0.5695], ["O", 0.4127, 0.8257, 0.3906], ["Y", 0.1675, 0.0459, 0.282], ["O", 0.5882, 0.5329, 0.4126], ["Y", 0.0043, 0.795, 0.3606], ["O", 0.2341, 0.6013, 0.3011], ["O", 0.7814, 0.9435, 0.7888], ["O", 0.3804, 0.4792, 0.4886], ["O", 0.4421, 0.3106, 0.5637], ["O", 0.474, 0.9551, 0.2401], ["O", 0.6533, 0.5935, 0.5302], ["Sc", 0.4758, 0.1372, 0.2633], ["O", 0.9776, 0.8606, 0.2779], ["Y", 0.6838, 0.3333, 0.767], ["O", 0.5388, 0.0848, 0.335], ["O", 0.8847, 0.4815, 0.7306], ["Sc", 0.0659, 0.4781, 0.7194], ["O", 0.3175, 0.1126, 0.2218], ["Y", 0.4244, 0.6073, 0.3994], ["Sc", 0.7395, 0.2394, 0.6464], ["O", 0.2509, 0.4594, 0.7255], ["O", 0.7434, 0.0683, 0.6303], ["O", 0.7141, 0.0564, 0.5125], ["Y", 0.063, 0.8988, 0.49], ["O", 0.7102, 0.3843, 0.3663], ["Sc", 0.1166, 0.8133, 0.7816], ["O", 0.193, 0.5418, 0.41], ["O", 0.0904, 0.1768, 0.3193], ["O", 0.5149, 0.5788, 0.6251], ["O", 0.1833, 0.8182, 0.4389], ["O", 0.4505, 0.2303, 0.781], ["O", 0.9815, 0.0367, 0.8872], ["O", 0.2238, 0.3921, 0.6047], ["Sc", 0.811, 0.4552, 0.2928], ["Y", 0.3872, 0.0402, 0.8307], ["Sc", 0.054, 0.3927, 0.4654], ["O", 0.0461, 0.1291, 0.7494], ["O", 0.1655, 0.6672, 0.7515], ["Y", 0.4387, 0.4333, 0.7678], ["O", 0.4122, 0.9928, 0.6405], ["Sc", 0.5745, 0.9472, 0.4555], ["Y", 0.3703, 0.0807, 0.5661], ["O", 0.1417, 0.5703, 0.6449], ["Sc", 0.3963, 0.1261, 0.7013], ["O", 0.5558, 0.7082, 0.3242], ["O", 0.6296, 0.2102, 0.8486], ["O", 0.3703, 0.1862, 0.3344], ["Y", 0.2413, 0.7951, 0.6666], ["O", 0.7463, 0.9625, 0.2644], ["O", 0.1615, 0.0698, 0.5441], ["Sc", 0.85, 0.4958, 0.4227], ["O", 0.9027, 0.6828, 0.4573], ["Sc", 0.5331, 0.4112, 0.4844], ["O", 0.2427, 0.0879, 0.6511], ["Sc", 0.5433, 0.4112, 0.6333], ["O", 0.7553, 0.5585, 0.6339], ["Sc", 0.0653, 0.9308, 0.6239], ["Sc", 0.2493, 0.2256, 0.3902], ["O", 0.0453, 0.7929, 0.6874], ["Y", 0.3679, 0.0316, 0.398], ["Sc", 0.7091, 0.1996, 0.3779], ["Sc", 0.7186, 0.2375, 0.5129], ["O", 0.4128, 0.759, 0.6901], ["O", 0.6317, 0.3222, 0.2611], ["O", 0.1184, 0.0129, 0.3997], ["Y", 0.1302, 0.384, 0.3351], ["O", 0.2213, 0.8843, 0.3293], ["O", 0.5964, 0.1669, 0.5768], ["O", 0.5534, 0.7556, 0.4659], ["O", 0.8298, 0.8302, 0.3712], ["O", 0.7181, 0.0235, 0.3857], ["O", 0.3933, 0.3332, 0.6891], ["O", 0.9848, 0.0528, 0.6347], ["O", 0.0205, 0.2635, 0.5317], ["Y", 0.1677, 0.2436, 0.677], ["O", 0.0526, 0.5333, 0.5197], ["O", 0.7377, 0.579, 0.2922], ["O", 0.3371, 0.413, 0.3505], ["O", 0.4269, 0.9357, 0.5126], ["Sc", 0.7023, 0.0651, 0.817], ["Y", 0.3812, 0.7441, 0.7808], ["Y", 0.556, 0.9011, 0.3152], ["O", 0.3725, 0.7022, 0.5748], ["O", 0.8708, 0.3282, 0.4357], ["Sc", 0.2116, 0.7151, 0.3678], ["Y", 0.8505, 0.0562, 0.7046], ["O", 0.6665, 0.831, 0.5709], ["O", 0.8453, 0.3704, 0.5839], ["O", 0.2415, 0.7985, 0.8473], ["Sc", 0.7239, 0.7223, 0.615], ["Sc", 0.7096, 0.7425, 0.773], ["H", 0.4034, 0.898, 0.2142], ["H", 0.8677, 0.2403, 0.2807], ["H", 0.7563, 0.0042, 0.2282], ["H", 0.2634, 0.6348, 0.2637], ["H", 0.0609, 0.0488, 0.9066], ["H", 0.2107, 0.7719, 0.8853], ["H", 0.8852, 0.1243, 0.8901], ["H", 0.6878, 0.2256, 0.8807]]}, "definitions": "The barrier for holes is the channel's valence edge less the insulator's, and that for electrons is the insulator's conduction edge less the channel's. By our own rule, the glass's valence edge passes over one filled level for every 20 anions, which in oxides usually puts it 0.2 to 0.7 eV under the highest, and with nitrogen can put it further. Its conduction edge passes over up to as many empty levels that are spread over fewer than ten atoms.", "run_times": ["r²SCAN and HSE06 on the channel in our DFT code, 2 runs (3 to 12 atoms): 24 to 45 s each on 16 vCPUs (AMD EPYC, Intel Xeon).", "melt, quench and vibrations of the glass with PET-MAD, 6 runs (100 atoms): 1,968 to 2,043 s each on 4 vCPUs (AMD EPYC).", "r²SCAN relaxation of the glass in our DFT code, 6 runs (100 atoms): 74 to 296 s each on 16 vCPUs (AMD EPYC).", "levels of the glass in our DFT code, once with HSE06 and twice with dielectric-dependent PBE0, 6 runs (100 atoms): 212 to 437 s each on 16 vCPUs (AMD EPYC, Intel Xeon).", "melt and quench of the film with PET-MAD, 16 runs (132 atoms): 1,889 to 3,688 s each on 4 vCPUs (AMD EPYC).", "relaxation of the sheet on the film with PET-MAD and D3, 16 runs (168 atoms): 453 to 972 s each on 4 vCPUs (AMD EPYC).", "r²SCAN+rVV10 relaxation of the stack in our DFT code, 16 runs (168 atoms): 81 to 257 s each on 16 vCPUs (AMD EPYC, Intel Xeon)."]}